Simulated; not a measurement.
{"formula": "Y3Co7Cu2", "space_group": "R-3m", "property": "magnetic moments under pressure", "method": {"name": "r²SCAN, from cells of slightly less and more volume with the shape and atoms relaxed, at 0 K", "program": "dft", "known_error": "In our tests of r²SCAN on three strongly magnetic metals, the net moment's fall with pressure was within 12% of the measured one in two of them, but three times too small in YFe₂, and in 29 crystals whose d ln m/d ln V was 1 or more, another meta-GGA found no magnetic order in half, and typically differed by a factor of two in the rest."}, "notes": ["The remaining notes are on the crystal's structure and ground state.", "r²SCAN puts the magnetic metals Cr, Fe and Co too low in energy beside many of their compounds, so one that has been made can seem unstable, most of all where that element is among its competing phases.", "r²SCAN can give a metal moments that are too large, or that the real one lacks, and can choose the wrong order."], "values": {"log_moment_slope_with_log_volume": 0.82, "hydrostatic_bulk_modulus_GPa": 119}, "structure": {"cell": {"a": 4.901, "c": 25.665}, "sites": [["Y", "3a", 0, 0, 0], ["Y", "6c", 0, 0, 0.1382], ["Co", "3b", 0, 0, 0.5], ["Co", "18h", 0.1682, 0.8318, 0.2528], ["Cu", "6c", 0, 0, 0.3324]], "relaxed_in": "r²SCAN", "starting_structure": "a calculated one from the Alexandria database"}, "ground_state": {"method": "r²SCAN", "program": "dft", "energy_above_hull_meV_per_atom": 38, "magnetic_order": "ferromagnetic"}, "notes_on_the_results": {"notes": ["With 2% less and more volume (steps of 0.02 in ln V), and the shape and atoms relaxed, in the same magnetic order, the pressure changes by +2.49 and −2.28 GPa, which is a bulk modulus of 119 GPa. Each 1% of volume changes a by 0.29% and c by 0.41%.", "The integral of the spin density's size, which is 1.21 μB per atom, changes by −1.67% when squeezed and by +1.61% when stretched, so d ln m/d ln V is 0.82. The net moment changes by −0.093 and +0.088 μB per formula unit."]}, "run_times": {"this_property": ["r²SCAN relaxation in a fixed cell, 5 runs (12 atoms, 500 k-points, spin-polarised): from 25 s (1 step) to 57 s (3 steps) on 16 vCPUs, summing to 3.1 min."]}}